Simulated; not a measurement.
{"formula": "Ba2AlSbTe5", "space_group": "Cmc2_1", "property": "band gap", "method": {"name": "HSE06, without phonons or spin–orbit coupling, but for the values that name the coupling", "program": "dft", "known_error": "In our tests on 150 semiconductors to which it gave 1 to 4 eV, HSE06 missed the measured gap by 0.3 eV on average, and was up to about 1 eV too narrow in ionic ones."}, "notes": ["HSE06's band edges were sought on its k-mesh, at points where the ground state's bands lie at or near their edges, and where its own levels pointed to a narrower gap. So a place that symmetry doesn't fix is usually taken from those bands, and is only rough.", "The change that spin–orbit coupling makes to the gap is from HSE06 made self-consistent with it.", "In our tests on 16 gaps under 4 eV, HSE06 with the coupling was 0.2 eV narrower than measured on average, and it can be 1 eV narrower in an ionic crystal.", "Coordinates of k are in the reciprocal axes of the conventional cell."], "caution": "The crystal's structure or ground state is in some doubt; see the notes after the results.", "values": {"band_gap_eV": 1.46, "gap_type": "indirect", "valence_top_at": "near k = (0.24, 1, 0)", "conduction_bottom_at": "Γ", "least_direct_gap_eV": 1.91, "least_direct_gap_at": "Γ", "band_gap_with_spin_orbit_eV": 1.37, "least_direct_gap_with_spin_orbit_eV": 1.67}, "structure": {"cell": {"a": 4.49, "b": 20.324, "c": 13.985}, "sites": [["Ba", "4a", 0, 0.1127, 0], ["Ba", "4a", 0, 0.1277, 0.3718], ["Al", "4a", 0, 0.4361, 0.2507], ["Sb", "4a", 0, 0.2118, 0.6608], ["Te", "4a", 0, 0.0452, 0.645], ["Te", "4a", 0, 0.2836, 0.0169], ["Te", "4a", 0, 0.3132, 0.3168], ["Te", "4a", 0, 0.3523, 0.684], ["Te", "4a", 0, 0.5022, 0.4087]], "relaxed_in": "r²SCAN+rVV10", "starting_structure": "a calculated one from the Alexandria database"}, "ground_state": {"method": "r²SCAN+rVV10", "program": "dft", "energy_above_hull_meV_per_atom": 20, "band_gap_eV": 1.22, "band_gap_with_spin_orbit_eV": 1.14, "magnetic_order": "none"}, "notes_on_the_results": {"notes": ["The remaining notes are on the crystal's structure and ground state.", "The crystal lies 20 meV per atom above another structure of this formula, one built by analogy with a form of Ba₂GaSbTe₅, in space group Pnma."]}, "run_times": {"this_property": ["HSE06 single point with band energies (18 atoms, 24 k-points, bands at 5 k-points): 35 s on 32 vCPUs (AMD EPYC).", "HSE06 single point with band energies (18 atoms, 10 k-points, bands at 1 k-point): 25 s on 16 vCPUs (AMD EPYC).", "HSE06+SOC single point with band energies (18 atoms, 10 k-points, bands at 1 k-point): 2.0 min on 32 vCPUs (AMD EPYC).", "Together these used 91 vCPU-minutes."]}}